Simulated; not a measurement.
{"formula": "RuSi0.233Hf0.767", "space_group": "Pm-3m", "property": "random alloy", "of": {"alloy": "RuSi1-xHfx", "x": 0.767}, "method": {"name": "r²SCAN on a special quasirandom cell of 60 atoms, at 0 K and without the entropy of mixing", "program": "The DFT code, and icet 4.0 for the arrangement", "known_error": "We have no test on such alloys, and in our tests on eight alloys of two metals, the mixing energy missed the measured or fitted one by 17 meV per atom on average, and by 48 in Cu–Au."}, "notes": ["Neither end member was found to have moments, and the cell was calculated without spin.", "The distances are means over each shared site's 8 nearest atoms.", "The formation energy is relative to hcp Ru, hcp Hf and diamond Si.", "Our list of phases has no other structure of this formula, so none was compared."], "structure": {"cell": {"a": 3.164}, "sites": [["Ru", "1a", 0, 0, 0], [{"Si": 0.233, "Hf": 0.767}, "1b", 0.5, 0.5, 0.5]], "relaxed_in": "r²SCAN", "starting_structure": "one between the relaxed RuSi and HfRu, both begun in the structure of RuSi, which is a calculated one from the Materials Project"}, "values": {"mixing_energy_meV_per_atom": 17.5, "interaction_parameter_eV_per_shared_site": 0.196, "formation_energy_eV_per_atom": -0.796, "density_g_per_cm3": 12.82, "volume_Å3_per_atom": 15.83, "volume_above_vegards_law_percent": 0.7, "mean_nearest_neighbour_distances_Å": {"Ru–Si": 2.69, "Ru–Hf": 2.76}}, "ground_state": {"method": "r²SCAN", "program": "dft", "energy_above_hull_meV_per_atom": 58}, "notes_on_the_results": {"notes": ["Among measured and predicted phases the hull is of HfRu (Pm-3m) and Ru2HfSi (Fm-3m), and lies 40 meV per atom below the end members in this structure, from which the mixing energy is taken.", "The mixing energy takes the end members on their usual meshes, and would be 17.5 meV per atom with them on the cell's own k-points. In our tests on small cells of metals, the k-points left errors of up to 4 meV per atom in the mixing energy.", "The structure is the supercell's average, in RuSi's symmetry, and the atoms lie up to 0.16 Å from its sites. A learned potential took the relaxation's first steps, and DFT finished it."]}, "run_times": {"this_property": ["r²SCAN single point, 11 runs (2 atoms): from 3 s (500 k-points, spin-polarised) to 29 s (3,000 k-points) on 4 vCPUs (AMD EPYC), summing to 88 s.", "r²SCAN single point (60 atoms, 100 k-points): 5.8 min on 16 vCPUs (AMD EPYC).", "r²SCAN relaxation, 7 runs (2 atoms): from 4 s (11×11×11 k-mesh, 2 steps) to 10 s (6,912 k-points, 4 steps) on 4 vCPUs (AMD EPYC), summing to 46 s.", "r²SCAN relaxation (60 atoms, 48 k-points, 5 steps): 6.1 min on 16 vCPUs (AMD EPYC).", "r²SCAN single point with band energies, 2 runs (2 atoms): 4 s (1,372 k-points, bands at 231 k-points) and 5 s (2,048 k-points, bands at 288 k-points) on 4 vCPUs (AMD EPYC).", "The learned potential PET-MAD, first guess at the structure, which DFT may not use (2 atoms): 14 s on 4 vCPUs (AMD EPYC).", "The learned potential PET-MAD, relaxations of the shaken end members, with the choice of their supercell (60 atoms): 22 s on 4 vCPUs (Intel Xeon).", "icet and the learned potential PET-MAD, search for a special quasirandom structure, and its relaxation to start DFT from (60 atoms): 28 s on 4 vCPUs (AMD EPYC).", "Together these used 3.4 vCPU-hours.", "Its runs, timed or not, include those on its pure end members."]}}